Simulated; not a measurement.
{"formula": "Ba5Sb2O2", "space_group": "C2/m", "property": "electric field gradients and quadrupole couplings", "method": {"name": "r²SCAN+rVV10", "program": "dft", "known_error": "In our tests on 74 crystals, 83 quadrupole couplings of various elements lay typically 10% from the measured ones, and within 25% four times in five, though small ones can be far off."}, "notes": ["The gradients are for atoms at rest. Vzz is the tensor's principal value of largest size. A coupling is the size of eQVzz/h, for the isotope's tabulated quadrupole moment Q (Stone, IAEA, INDC(NDS)-0833, 2021). A site's number counts its element's sites in the structure's order.", "Spin–orbit coupling is left out, which can move the gradients at and beside Sb. In our tests it moved some heavy elements' by next to nothing, and Bi's in Bi₂Se₃ by over half.", "The remaining notes are on the crystal's structure and ground state.", "The gap in r²SCAN+rVV10 is typically 20 to 30% too narrow, by our tests."], "caution": "The crystal's structure or ground state is in some doubt; see the notes after the results.", "values": {"sites": {"Ba1": {"Vzz_1e21_V_per_m2": -18.0, "asymmetry": 0.12, "isotope": "137Ba", "quadrupole_coupling_size_MHz": 103, "highest_NQR_line_MHz": 51.5}, "Ba2": {"Vzz_1e21_V_per_m2": -17.5, "asymmetry": 0.3, "isotope": "137Ba", "quadrupole_coupling_size_MHz": 99.7, "highest_NQR_line_MHz": 50.6}, "Ba3": {"Vzz_1e21_V_per_m2": 18.3, "asymmetry": 0.18, "isotope": "137Ba", "quadrupole_coupling_size_MHz": 105, "highest_NQR_line_MHz": 52.6}, "Sb": {"Vzz_1e21_V_per_m2": 1.99, "asymmetry": 0.29, "Vzz_axis": "towards a neighbouring Ba", "isotope": "121Sb", "quadrupole_coupling_size_MHz": 26.1, "highest_NQR_line_MHz": 7.71}, "O": {"Vzz_1e21_V_per_m2": 0.83, "asymmetry": 0.62, "isotope": "17O", "quadrupole_coupling_size_MHz": 0.516, "highest_NQR_line_MHz": 0.145}}}, "structure": {"cell": {"a": 14.133, "b": 5.565, "c": 7.988, "beta": 106.33}, "sites": [["Ba", "2a", 0, 0, 0], ["Ba", "4i", 0.145, 0, 0.5697], ["Ba", "4i", 0.3307, 0, 0.1038], ["Sb", "4i", 0.3993, 0, 0.7032], ["O", "4i", 0.1601, 0, 0.8885]], "relaxed_in": "r²SCAN+rVV10", "starting_structure": "a calculated one from the Alexandria database"}, "ground_state": {"method": "r²SCAN+rVV10", "program": "dft", "energy_above_hull_meV_per_atom": 95, "magnetic_order": "none"}, "notes_on_the_results": {"notes": ["By Löwdin's projections, Sb's p orbital along the axis of Vzz holds 1.31 electrons, and the two across it 1.32 each on average. These counts move charge from anions to cations, so they compare only between sites with like neighbours, and to about 0.03 electron. In our tests an imbalance of under 0.2 electron followed the gradient poorly.", "The remaining notes are on the crystal's structure and ground state.", "Another structure of this formula, one from Alexandria in space group P4/mmm, lies 53 meV per atom below the crystal."]}, "run_times": {"this_property": ["r²SCAN+rVV10 single point with electric field gradients (9 atoms, 120 k-points): 27 s on 4 vCPUs (AMD EPYC).", "r²SCAN+rVV10 single point (9 atoms, 120 k-points): 37 s on 4 vCPUs (AMD EPYC).", "Together these used 4.3 vCPU-minutes."]}}